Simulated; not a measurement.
{"material": "amorphous Sb₂₃Ge₆In₆Te₆₅", "family": "selector and phase-change alloys", "design": {"base": "Te", "second": "Ge", "second_percent": 6, "third": "Sb", "third_percent": 23, "fourth": "In", "fourth_percent": 6}, "nominal_atomic_percent": {"Ge": 6.0, "In": 6.0, "Sb": 23.0, "Te": 65.0}, "method": "One cell of this glass, which learned potentials quenched from the melt and DFT then relaxed. One cell's values scatter about the glass's. The melts were cooled under a load, which was chosen to bring six trial glasses near their measured densities. So fast a quench leaves more disorder than a real glass has, and the composition may really crystallise or unmix. VASP then calculated the cells in r²SCAN+rVV10 at one k-point, without spin. A cell counts as relaxed if no force is over 0.15 eV/Å. A learned potential proposes how the ions follow a strain or a field, and directions in which it slides are pinned. That can leave one cell's modulus a fifth too high. The moduli are Voigt's averages, an upper bound. Neighbours are counted within 0.4 Å of the sum of their covalent radii but not across four-membered rings, and their means are over the atoms. The mean bond length averages each kind of bond's median. The formation energy is from the elements' crystals and molecules, whose runs had their own cutoff and k-meshes, with no correction. The electrons' responses are plain r²SCAN's. The spectrum is of independent electrons on a finer mesh, with the empty bands raised by HSE06's shift. Tauc's line is fitted where α is 100,000 to 400,000 per cm. The index is at 1550 nm, from that spectrum alone. The index leaves out the defects' absorption, below the Tauc gap or under 0.25 eV in r²SCAN. A nearly gapless cell's index can be a fifth from the others'.", "check_against_measurements": {"summary": "Against measurements on chalcogenide films and glasses, this method's mean error, and its root-mean-square error in a change, were: density 3% low and 4% (32 cases, and 1 with no value); Young's modulus 14% low and 20% (32 cases); index 7% high and 11% (18 cases); dielectric constant κ 4% high and 24% (8 cases, and 2 with no value); Tauc gap 22% low and 29% (27 cases). Over amorphous materials of all sorts, they were 1% high and 2% for 50 bond lengths, and 1% high and 13% for 53 coordination numbers. Between like materials the Tauc gap did no better than predicting no change. There were too few cases to judge dielectric constant κ. No formation energy or thermal conductivity was compared.", "properties": {"density": {"bar": "met", "least_change_taken_as_resolved": "10%"}, "Young's modulus": {"bar": "missed, with an error in a change of 20%, against a bar of 13% and 44% for predicting no change", "least_change_taken_as_resolved": "22%"}, "refractive index": {"bar": "missed, with an error in a change of 11%, against a bar of 3.5% and 22% for predicting no change", "least_change_taken_as_resolved": "13%"}, "mean bond length": {"bar": "missed, with an error in a change of 2.7% among films, against a bar of 2% and 22% for predicting no change", "least_change_taken_as_resolved": "4%"}, "mean coordination number": {"bar": "missed, with an error in a change of 13% (15% among films), against a bar of 10% and 69% for predicting no change", "least_change_taken_as_resolved": "17%"}}, "failed": {"Tauc gap, between like materials": "an error in a change of 29%, against a bar of 9% and 24% for predicting no change"}}, "atoms_in_the_cell": {"Ge": 6, "In": 6, "Sb": 24, "Te": 67}, "density_g_per_cm3": 5.831, "youngs_modulus_gpa": 23.957, "mean_coordination": 2.777, "mean_bond_length_angstrom": 2.87, "formation_energy_ev_per_atom": -0.026, "refractive_index": 4.984, "tauc_gap_ev": 0.639, "bulk_modulus_gpa": 20.657, "shear_modulus_gpa": 9.167, "electronic_dielectric_constant": 21.219, "hse06_gap_between_levels_at_gamma_ev": 0.644, "failures": [], "structure_from_the_learned_potential": {"cubic_cell_side_angstrom": 15.18, "positions_angstrom": {"Ge": [[1.115, 13.115, 8.402], [2.055, 8.992, 11.39], [13.326, 14.561, 13.37], [5.058, 14.112, 13.504], [3.198, 2.431, 3.716], [10.042, 2.36, 13.573]], "In": [[7.044, 1.936, 6.126], [9.028, 13.738, 11.69], [11.712, 3.78, 10.282], [3.352, 2.901, 14.756], [5.92, 10.824, 10.679], [8.36, 8.781, 12.984]], "Sb": [[6.973, 12.276, 4.178], [8.606, 6.18, 4.838], [15.058, 8.663, 14.754], [3.138, 0.994, 10.091], [0.349, 4.834, 5.609], [3.574, 7.088, 0.131], [2.545, 10.703, 13.439], [14.274, 2.805, 13.552], [5.758, 8.057, 2.571], [9.792, 15.165, 4.59], [2.775, 5.131, 10.37], [4.357, 5.753, 5.544], [11.654, 8.038, 2.513], [11.451, 3.652, 6.156], [1.019, 9.247, 6.357], [12.265, 11.563, 11.874], [5.145, 14.152, 1.326], [4.714, 8.631, 7.819], [14.242, 0.83, 5.236], [11.284, 5.776, 14.352], [12.359, 9.425, 5.424], [3.195, 11.467, 2.82], [7.319, 4.632, 15.012], [8.856, 9.431, 7.325]], "Te": [[3.9, 8.683, 4.76], [7.52, 11.49, 12.9], [14.066, 12.894, 6.943], [1.483, 0.548, 3.454], [2.347, 10.839, 8.661], [3.784, 12.545, 11.587], [4.873, 9.233, 14.08], [14.685, 7.318, 4.59], [13.242, 5.26, 12.281], [7.712, 14.35, 6.337], [10.857, 13.333, 13.8], [0.392, 1.786, 7.596], [14.028, 7.42, 9.388], [9.508, 4.478, 8.621], [0.838, 3.191, 10.892], [13.582, 6.565, 0.946], [13.54, 3.307, 3.984], [5.858, 11.09, 1.671], [10.838, 7.453, 10.444], [7.931, 7.361, 10.665], [11.238, 1.282, 11.517], [8.399, 13.734, 2.252], [8.094, 8.846, 4.089], [1.538, 6.887, 13.204], [8.915, 4.531, 12.606], [8.133, 2.082, 8.724], [0.417, 11.576, 4.738], [10.38, 5.559, 2.612], [2.242, 4.876, 3.376], [1.756, 8.793, 1.732], [14.466, 9.282, 11.413], [12.846, 13.728, 9.822], [8.724, 2.539, 3.972], [2.513, 14.979, 7.202], [4.85, 8.186, 10.723], [6.53, 6.457, 7.41], [10.313, 10.345, 9.69], [4.963, 4.845, 13.436], [14.311, 0.216, 0.559], [14.274, 11.495, 1.524], [6.879, 0.41, 12.049], [4.755, 3.285, 9.655], [11.877, 3.086, 0.172], [7.858, 7.393, 0.227], [4.977, 2.012, 1.784], [12.412, 15.146, 2.558], [14.448, 12.07, 13.795], [13.552, 4.139, 8.061], [0.821, 3.915, 0.322], [6.39, 11.081, 7.901], [11.212, 8.803, 13.262], [11.735, 12.352, 2.088], [10.249, 11.387, 5.804], [2.983, 0.632, 13.144], [5.621, 14.731, 9.523], [10.995, 7.254, 6.543], [13.783, 9.897, 7.945], [0.396, 13.95, 10.754], [6.226, 5.235, 3.188], [10.402, 9.835, 0.747], [4.299, 2.686, 6.136], [2.247, 6.322, 7.731], [2.48, 13.301, 0.736], [4.52, 13.776, 4.216], [11.566, 0.952, 6.923], [8.282, 1.003, 14.851], [9.845, 13.185, 9.109]]}}, "structure_relaxed_by_dft": {"cubic_cell_side_angstrom": 15.308, "positions_angstrom": {"Ge": [[1.18, 13.264, 8.511], [2.096, 9.105, 11.376], [13.212, 14.781, 13.239], [5.107, 14.26, 13.643], [3.235, 2.436, 3.687], [10.046, 2.396, 13.734]], "In": [[7.204, 1.895, 6.234], [9.089, 13.735, 11.822], [11.879, 3.762, 10.314], [3.308, 2.933, 14.796], [5.976, 10.868, 10.769], [8.4, 8.781, 13.114]], "Sb": [[7.063, 12.336, 4.308], [8.687, 6.188, 4.969], [14.937, 8.746, 14.738], [3.318, 1.167, 10.162], [0.337, 4.908, 5.632], [3.386, 7.235, 0.188], [2.62, 10.821, 13.481], [14.363, 2.838, 13.7], [5.877, 8.087, 2.658], [10.022, 15.202, 4.673], [2.584, 5.204, 10.496], [4.396, 5.769, 5.578], [11.66, 8.036, 2.611], [11.606, 3.664, 6.28], [1.027, 9.332, 6.485], [12.38, 11.58, 11.888], [5.329, 14.396, 1.355], [4.71, 8.67, 7.923], [14.425, 0.822, 5.264], [11.373, 5.824, 14.461], [12.494, 9.509, 5.47], [3.288, 11.684, 2.781], [7.251, 4.683, 15.055], [8.96, 9.443, 7.433]], "Te": [[3.907, 8.669, 4.712], [7.548, 11.499, 13.036], [14.326, 12.97, 6.949], [1.477, 0.595, 3.445], [2.436, 10.995, 8.715], [3.903, 12.68, 11.675], [4.867, 9.259, 14.232], [14.834, 7.41, 4.583], [13.333, 5.277, 12.37], [7.867, 14.444, 6.439], [10.939, 13.4, 13.919], [0.516, 1.786, 7.605], [14.046, 7.604, 9.55], [9.639, 4.508, 8.709], [0.76, 3.123, 11.012], [13.588, 6.625, 0.976], [13.676, 3.32, 4.078], [5.952, 11.129, 1.793], [10.848, 7.464, 10.59], [7.95, 7.379, 10.771], [11.239, 1.316, 11.674], [8.573, 13.767, 2.442], [8.216, 8.872, 4.192], [1.503, 7.044, 13.295], [8.881, 4.52, 12.712], [8.004, 2.246, 8.937], [0.527, 11.68, 4.87], [10.448, 5.52, 2.777], [2.287, 4.874, 3.358], [1.557, 9.102, 1.505], [14.635, 9.579, 11.457], [12.985, 13.793, 9.955], [8.873, 2.419, 4.036], [2.555, 15.088, 7.232], [4.859, 8.252, 10.823], [6.518, 6.5, 7.476], [10.407, 10.399, 9.85], [4.865, 5.001, 13.582], [14.215, 0.213, 0.374], [14.3, 11.521, 1.139], [7.018, 0.4, 12.177], [4.763, 3.543, 9.815], [11.926, 3.141, 0.187], [7.967, 7.385, 0.248], [4.997, 2.057, 1.692], [12.508, 15.181, 2.588], [14.728, 12.345, 13.696], [13.747, 4.222, 8.135], [0.809, 3.952, 0.346], [6.484, 11.095, 7.985], [11.246, 8.811, 13.332], [11.799, 12.334, 1.987], [10.383, 11.431, 5.96], [3.023, 0.641, 13.169], [5.761, 14.996, 9.604], [11.13, 7.344, 6.629], [13.917, 10.023, 8.019], [0.422, 14.179, 10.831], [6.345, 5.254, 3.383], [10.443, 9.832, 0.792], [4.436, 2.643, 6.065], [2.24, 6.375, 7.844], [2.707, 13.536, 0.682], [4.637, 13.902, 4.233], [11.732, 0.975, 7.07], [8.392, 0.908, 14.997], [9.987, 13.232, 9.232]]}}, "run_times": ["melt and quench on a learned NEP in LAMMPS, and an anneal on PET-MAD-S 1.6, 6 runs (97 to 103 atoms): 993 to 1,352 s each on 4 vCPUs (AMD EPYC).", "r²SCAN+rVV10 relaxation in VASP, 6 runs (97 to 103 atoms): 611 to 2,704 s each on 16 vCPUs (AMD EPYC, Intel Xeon).", "r²SCAN response to a field in VASP, 3 runs (97 to 103 atoms): 3,047 to 6,725 s each on 16 vCPUs (AMD EPYC, Intel Xeon).", "r²SCAN+rVV10 elastic constants in VASP, 6 runs (97 to 103 atoms): 1,007 to 2,270 s each on 16 vCPUs (AMD EPYC, Intel Xeon).", "HSE06 levels in VASP, 4 runs (97 to 103 atoms): 184 to 245 s each on 16 vCPUs (AMD EPYC, Intel Xeon).", "r²SCAN optical spectrum in VASP, 4 runs (97 to 103 atoms): 509 to 975 s each on 16 vCPUs (AMD EPYC, Intel Xeon).", "r²SCAN+rVV10 force constants in VASP (103 atoms): 616 s on 16 vCPUs (AMD EPYC).", "r²SCAN response to a field in VASP, with no result: 9,258 s on 16 vCPUs (AMD EPYC)."]}